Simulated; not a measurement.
{"formula": "Ra2FeTaO6", "space_group": "Fm-3m", "property": "effective masses", "method": {"name": "r²SCAN+U without spin–orbit coupling or phonons, as the bare bands' conductivity masses, averaged over each edge's carriers at 300 K", "program": "The DFT code and BoltzTraP2 26.3.1", "known_error": "We have no test on magnets or on bands as narrow as its electrons', whose masses depend strongly on the functional and the U, and whose real carriers often hop as small polarons."}, "notes": ["The distance to the next band is the least at one k-point, among the states within 0.1 eV of the edge.", "The masses are averaged over magnetic domains.", "Spin–orbit coupling on its heavy atoms can change the masses markedly.", "The moments are held in their order, which a real crystal may have lost at 300 K. Another order, even of nearly the same energy, can halve or double a heavy mass.", "These masses can depend strongly on the U, and with the same U two codes differed by a quarter in one of our tests. Real carriers in such a crystal may hop as small polarons, which are left out.", "The remaining notes are on the crystal's structure and ground state.", "Nearly all the compounds of Ra from which the hull is built are copies of like elements' compounds, so a missing competing phase is likelier than usual.", "In our tests on oxides, the gap in r²SCAN with a U missed measured ones by 0.5 eV on average, and was about as often too wide as too narrow.", "With spin–orbit coupling a gap in r²SCAN+U is usually too narrow, so it needn't be nearer the real one than the gap without.", "r²SCAN+U can choose the wrong magnetic order, or give one to a crystal that really has none."], "values": {"electron_mass_mₑ": 3.7, "electron_density_of_states_mass_mₑ": 10, "effective_density_of_conduction_states_at_300_K_per_cm3": 8e+20, "distance_to_the_next_conduction_band_of_its_spin_eV": 0.0, "hole_mass_mₑ": 1.3, "hole_density_of_states_mass_mₑ": 2.8, "effective_density_of_valence_states_at_300_K_per_cm3": 1.2e+20, "distance_to_the_next_valence_band_of_its_spin_eV": 0.0}, "structure": {"cell": {"a": 8.226}, "sites": [["Ra", "8c", 0.25, 0.25, 0.25], ["Fe", "4a", 0, 0, 0], ["Ta", "4b", 0.5, 0.5, 0.5], ["O", "24e", 0.2552, 0, 0]], "relaxed_in": "r²SCAN+U (U = 2.5 eV on Fe)", "starting_structure": "a guess, made by putting other elements into another crystal's structure, with its cell estimated from like compounds, by learned potentials and a fit to DFT's volumes"}, "ground_state": {"method": "r²SCAN+U", "program": "dft", "energy_above_hull_meV_per_atom": 0, "magnetic_order": "antiferromagnetic"}, "notes_on_the_results": {"notes": ["Two bands of one spin meet at the valence top, to within 5 meV.", "The magnetic cell is twice as large as the crystal's primitive cell. That folds the bands, so the next band can be the same one, brought from another wavevector."]}, "run_times": {"this_property": ["r²SCAN+U single point with band energies, 7 runs (20 atoms, 256 k-points, spin-polarised): from 15 s (bands at 1 k-point) to 2.2 min (bands at 320 k-points) on 16 vCPUs, summing to 6.9 min.", "BoltzTraP2, band interpolation and Boltzmann transport (20 atoms, 26 bands, 489 irreducible k-points): 25 s on 4 vCPUs (Intel Xeon).", "Together these used 1.9 vCPU-hours."]}}